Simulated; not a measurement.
{"formula": "Tl2AgNpS4", "space_group": "P2/m", "property": "relaxed structure and formation energy", "method": {"name": "r²SCAN", "program": "dft", "known_error": "On compounds of Pa to Cm in our tests, with or without rVV10, it missed over 50 measured formation enthalpies by 0.07 to 0.08 eV per atom and 147 volumes by 2.2% on average."}, "notes": ["A learned potential took the relaxation's first steps, and DFT finished it. No distortion of lower symmetry was looked for, except any that an order of spins or orbitals brings, so the crystal may be unstable against one.", "The hull is built from a list of measured and predicted phases of these elements, in the same method. Most of those were relaxed by a learned potential and then loosely by DFT, which in a few left the potential's cell as it was.", "In our tests the cohesive energies of 22 transition metals missed by 0.4 eV per atom on average, and a compound carries its elements' errors in proportion.", "In our tests the cohesive energies of Th to Cm missed by up to 1 eV per atom.", "Without spin–orbit coupling, which lowers free atoms of Tl, Pb, Bi and Po, the cohesive energy is too high.", "A label such as Tl1 counts that element's sites, in the structure's order.", "The formation energy is relative to hcp Tl, fcc Ag, α-Np and orthorhombic S₈.", "Our list of phases has no other structure of this formula, so none was compared.", "A partly filled 5f shell has several states in r²SCAN, and a calculation can end in one that is up to 0.1 eV per atom above the lowest, with another gap and another ranking of the magnetic orders.", "The moments on neptunium are the spins alone, without the orbital moment, which opposes the spin and is usually as large or larger. The real moments on neptunium, and their order, may be quite different, or they may vanish.", "Neptunium has no stable isotope, so this crystal is radioactive.", "r²SCAN can choose the wrong magnetic order, or give one to a crystal that really has none."], "values": {"formation_energy_eV_per_atom": -0.872, "energy_above_hull_meV_per_atom": 84, "cohesive_energy_eV_per_atom": 3.77, "band_gap_eV": 0.1, "gap_is_direct": false, "least_direct_gap_eV": 0.22, "density_g_per_cm3": 7.45, "volume_Å3_per_atom": 24.59, "magnetic_order": "antiferromagnetic", "kind_of_order_is_decided_in_this_method": true, "net_moment_μB_per_formula_unit": 0.0, "dimensions_of_bonding": 3, "is_polar": false, "nearest_neighbours_Å": {"Np–S": 2.55, "Ag–S": 2.66, "Tl–S": 3.09}, "neighbours": {"Tl1": "6 S (2 at 3.17 and 4 at 3.22 Å) [TlS₆ octahedron, angles 77 to 103°]", "Tl2": "6 S (2 at 3.09 and 4 at 3.12 Å)", "Ag": "6 S (2 at 2.66 and 4 at 2.83 Å) [AgS₆ octahedron, angles 87 to 93°]", "Np": "6 S (2 at 2.55 and 4 at 2.73 Å) [NpS₆ octahedron, angles 83 to 97°]", "S1": "1 Np at 2.55 Å, 2 Ag at 2.83 Å and 3 Tl (2 at 3.12 and 1 at 3.17 Å)", "S2": "1 Ag at 2.66 Å, 2 Np at 2.73 Å and 3 Tl (1 at 3.09 and 2 at 3.22 Å)"}, "shortest_distances_of_other_pairs_Å": {"Tl–Tl": 3.84, "Ag–Np": 3.84}, "lowest_mixture_of_other_formulas": [{"formula": "TlAgNpS3", "space_group": "Cmcm", "share_of_atoms": 0.5, "formation_energy_eV_per_atom": -1.15, "structure_is_from": "OQMD"}, {"formula": "Tl4NpS4", "space_group": "C2/m", "share_of_atoms": 0.375, "formation_energy_eV_per_atom": -0.99, "structure_is_from": "Alexandria"}, {"formula": "AgS2", "space_group": "Pa-3", "share_of_atoms": 0.125, "formation_energy_eV_per_atom": -0.08, "structure_is_by_analogy": true}], "energy_above_that_mixture_meV_per_atom": 84}, "structure": {"cell": {"a": 6.513, "b": 4.077, "c": 7.722, "beta": 106.38}, "sites": [["Tl", "1a", 0, 0, 0], ["Tl", "1e", 0.5, 0.5, 0], ["Ag", "1f", 0, 0.5, 0.5], ["Np", "1g", 0.5, 0, 0.5], ["S", "2m", 0.2581, 0, 0.708], ["S", "2n", 0.2717, 0.5, 0.3003]], "relaxed_in": "r²SCAN", "before_relaxation": {"source": "a calculated one from the Alexandria database", "space_group": "P2/m", "cell": {"a": 6.525, "b": 4.05, "c": 7.836, "beta": 106.76}, "sites": [["Tl", "1a", 0, 0, 0], ["Tl", "1e", 0.5, 0.5, 0], ["Ag", "1f", 0, 0.5, 0.5], ["Np", "1g", 0.5, 0, 0.5], ["S", "2m", 0.2563, 0, 0.7029], ["S", "2n", 0.2791, 0.5, 0.3035]]}}, "notes_on_the_results": {"notes": ["Through its 6 S, Tl1 shares edges with 6 Tl, 4 Ag and 2 Np, and corners with 6 Np. Through its 6 S, Tl2 shares edges with 6 Tl, 2 Ag and 4 Np, and corners with 6 Ag. Through its 6 S, Ag shares edges with 6 Tl, 2 Ag and 4 Np, and corners with 6 Tl. Through its 6 S, Np shares edges with 6 Tl, 4 Ag and 2 Np, and corners with 6 Tl.", "Its gap is called direct or indirect in the zone of the magnetic cell, which is twice as large as the crystal's primitive cell and folds its bands. r²SCAN puts the filled 5f levels of neptunium too high and the empty ones too low, so the real gap may be much wider than r²SCAN's. The calculation leaves out spin–orbit coupling, which may narrow or close its gap. In our tests on 202 insulators with thallium, it took 0.15 eV off the gap in the median, and up to 1.0.", "A further run with spin–orbit coupling isn't counted, since we couldn't show that it has the same state of the electrons.", "The electrons can settle in several states here, whose bands differ. The runs for the bands were checked against the state that gives the energy, by their energy and their gap on its k-mesh. None of the fresh runs for the bands found that state again. So the last ones each first repeated the run that gives the energy, in the DFT code, and began from its saved density, by checkpoint.read. Their times include that repeat, but their listed inputs have neither it nor that setting.", "A further start on the same structure and k-points, with the DFT code's light search for a lower state, ended at the same energy. That search tries few states, and is no full test of this one's stability, so there may be a lower one, with other bands."]}, "run_times": {"relaxation_and_ground_state": ["The learned potential PET-OMat, first guess at the structure, which DFT may not use (8 atoms): 10 s on 4 vCPUs (AMD EPYC).", "r²SCAN single point, 2 runs (8 atoms): 37 s (50 k-points, spin-polarised) and 38 s (240 k-points, light settings) on 4 vCPUs (Intel Xeon).", "r²SCAN single point, 13 runs (spin-polarised, light settings): from 27 s (16 atoms, 120 k-points) to 1.9 min (8 atoms, 240 k-points) on 16 vCPUs, summing to 12 min.", "r²SCAN relaxation, 7 runs (spin-polarised): from 2.4 min (8 atoms, 480 k-points, 2 steps) to 57 min (16 atoms, 100 k-points, 15 steps) on 16 vCPUs (Intel Xeon), summing to 85 min.", "r²SCAN relaxation (16 atoms, 240 k-points, spin-polarised, 6 steps): 9.5 min on 32 vCPUs (AMD EPYC).", "r²SCAN single point with band energies, 8 runs (16 atoms, 240 k-points, spin-polarised): from 2.6 min to 80 min (both of those: bands at 125 k-points) on 16 vCPUs, summing to 3.9 h.", "r²SCAN single point with density of states (16 atoms, 70 k-points, 560-point k-mesh for the density of states, spin-polarised): 2.5 min on 16 vCPUs (Intel Xeon).", "r²SCAN+SOC single point with density of states, 2 runs (16 atoms, 70 k-points, 560-point k-mesh for the density of states): 13 to 43 min each on 16 vCPUs (Intel Xeon).", "r²SCAN+SOC single point with band energies, 3 runs (16 atoms, 70 k-points): from 7.3 min (bands at 11 k-points) to 44 min (with a search for the band edges over many further k-points) on 16 vCPUs (Intel Xeon), summing to 80 min.", "r²SCAN single point with a light search for a lower state (16 atoms, 240 k-points, spin-polarised): 4.2 min on 16 vCPUs (Intel Xeon).", "Together these used 132 vCPU-hours."]}}